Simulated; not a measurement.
{"formula": "Er6CoBr10", "space_group": "P-1", "property": "refractive index and optical absorption", "method": {"name": "r²SCAN+rVV10 by independent particles, moved to HSE06's gap, without excitons, local fields, phonons or spin–orbit coupling", "program": "our DFT code"}, "notes": ["HSE06 can hold up moments and open a false gap in a compound that is really a metal, as many with one d electron or a mixed valence are.", "The onsets share the error of HSE06's gap. We have no test on such magnets, and in our tests on 44 magnetic insulators of 3d metals HSE06 missed the measured gap by 0.7 eV on average.", "Coordinates of k are in the reciprocal axes of the conventional cell.", "The remaining notes are on the crystal's structure and ground state.", "Er is calculated as trivalent, with its 4f electrons held in the core, so their moment and levels are left out. Its PAW file is pslibrary's, regenerated with an added f projector that was set by agreement with VASP.", "r²SCAN+rVV10 can choose the wrong magnetic order, or give one to a crystal that really has none."], "caution": "Some of these results are doubtful; see the notes after them.", "structure": {"cell": {"a": 7.11, "b": 8.77, "c": 8.919, "alpha": 108.28, "beta": 97.33, "gamma": 105.54}, "sites": [["Er", "2i", 0.0289, 0.7131, 0.9134], ["Er", "2i", 0.1201, 0.0433, 0.7517], ["Er", "2i", 0.3629, 0.1362, 0.1775], ["Co", "1a", 0, 0, 0], ["Br", "2i", 0.088, 0.3739, 0.8204], ["Br", "2i", 0.2064, 0.7325, 0.6442], ["Br", "2i", 0.2656, 0.0899, 0.4661], ["Br", "2i", 0.3597, 0.4648, 0.2771], ["Br", "2i", 0.4499, 0.8141, 0.0893]], "relaxed_in": "r²SCAN+rVV10", "starting_structure": "a calculated one from the Materials Project"}, "values": {"refractive_index_at_long_wavelengths": 2.52, "electronic_permittivity": 6.35, "refractive_index_at_589_nm": 2.44, "refractive_index_at_589_nm_by_polarisation": {"at 38° from a": 2.27, "at 32° from c": 2.44, "nearly perpendicular to the ac plane": 2.62}, "birefringence_at_long_wavelengths": 0.231, "birefringence_at_589_nm": 0.358, "abbe_number": null, "onset_of_direct_absorption_at_1_per_μm_eV": 0.71, "onset_above_band_gap_eV": 0.07, "onset_of_direct_absorption_at_10_per_μm_eV": 1.8, "direct_absorption_at_589_nm_per_μm": 17, "efficiency_of_an_ideal_solar_cell_0.5_μm_thick_by_direct_absorption_percent": 16.8}, "ground_state": {"method": "r²SCAN+rVV10", "program": "our DFT code", "energy_above_hull_meV_per_atom": 0, "magnetic_order_without_4f_moments": "ferromagnetic", "kind_of_order_is_decided_in_this_method": false}, "notes_on_the_results": {"notes": ["The shift to HSE06's gap, of 0.39 eV, is probably set by d or f levels. It would then be false for the other transitions, and this spectrum far from the real one.", "Every transition is moved up by 0.39 eV, which makes the least direct gap 0.71 eV, as in HSE06. The band gap in HSE06 is 0.64 eV, and without phonons nothing is absorbed between the two.", "The transition across r²SCAN+rVV10's least direct gap, at a point near k = (−0.36, 0.26, 0.02), is weak: its Kane energy 2|p|²/m is 0.04 eV, as a mean over polarisations. No transition at that point up to 3.0 eV higher has a mean Kane energy of 1 eV.", "Some polarisation reaches 1 per μm at 0.71 eV, and at 0.80 eV all of them do, a spread of 0.09 eV. The first polarisation lies at 20° from b and the last at 48° from c, 82° apart.", "Up to 8 eV, the mean ε₂, smoothed, has peaks of 2.4 at 0.9 eV, 3.5 at 2.1 eV, 2.5 at 3.3 eV and 4.6 at 4.9 eV.", "Light of 589 nm lies above the direct gap, so the index there is the real part of a complex one, which we haven't tested and which can change fast with the wavelength. The mean index doesn't rise from 656 nm to 486, where it is 2.62 and 2.23, so it has no Abbe number.", "Sunlight (AM1.5G) offers 61.1 mA/cm² above the band gap of 0.64 eV, of which a film 500 nm thick on a mirror, with no reflection at its front, absorbs 50.4 by direct transitions. With only the radiative loss of a perfect absorber with that gap, a film's efficiency would be 16.8%. That is as uncertain as the absorption near the edge.", "The shift exceeds the gap that it corrects, so the strength of the absorption near the edge is uncertain. Where that absorption is strong, the index is uncertain too, even at long wavelengths. In a magnet one shift for all transitions is crude, and those within an ion's own shell, which colour many such crystals, are missing. The 4f electrons of Er are held in the core, so every transition from or to them is missing, and the real crystal can absorb light below these onsets.", "If this gap lies between the filled and the empty d levels of Co, HSE06 may overstate it, since in pyrite it sets such levels over 1 eV farther apart than GW does (Zhang and Jiang, 2021, Front. Chem. 9, 747972). The onsets would then be too high, and the index too low.", "The remaining notes are on the crystal's structure and ground state.", "The magnetic order is undecided, since the lowest states are too close to rank with confidence.", "The gap depends on the order: in r²SCAN+rVV10 and on the same k-points, another state, with opposed spins and no net moment, has a gap that is 0.11 eV wider.", "In r²SCAN+rVV10, a gap as narrow as this crystal's is often half the real one, or less."], "on_the_method": {"known_error": "In our test on pyrite, in which so large a shift was set by d levels, this method put the edge of absorption over 1 eV too high."}}, "run_times": {"this_property": ["Our DFT code, HSE06 single point with band energies, 3 runs (17 atoms, 18 k-points, spin-polarised): from 16 min (bands at 11 k-points) to 20 min (bands at 14 k-points) on 16 vCPUs (AMD EPYC), summing to 53 min.", "Our DFT code, PBEsol+U single point, 4 runs (17 atoms, 8 k-points, spin-polarised): 32 to 34 s each on 4 vCPUs (AMD EPYC), summing to 2.2 min.", "Our DFT code, PBEsol+U search for the lowest filling of the orbitals (17 atoms, 8 k-points, spin-polarised, light settings): 22 s on 4 vCPUs (AMD EPYC).", "Our DFT code, r²SCAN+rVV10 single point with independent-particle optics, 2 runs (17 atoms, 96 k-points, spin-polarised): 2.1 min (1 k-point for the optics, 58 empty bands) and 65 min (123 empty bands) on 16 vCPUs (AMD EPYC).", "Together these used 32 vCPU-hours."]}}